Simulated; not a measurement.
{"series": "Loss of dmp from M(NMe2)3(dmp) as a radical, in the gas", "what_changes": "the central atom, M", "about": "These values are gathered from the members' own records, and the series may have further members that aren't given here. A pair of members is compared in the methods that have both. The methods disagree on it if two put it in opposite orders, each by more than any stated margin, and it's otherwise too close to tell if one is within that margin. Signs are counted likewise. A percentage is null where the mean size is within the margin. Agreement between methods doesn't show that they're right.", "quantities": [{"quantity": "the reaction's enthalpy at 298 K, in kJ/mol", "methods_and_checks": [{"for": ["Ti(NMe2)3(dmp)", "Zr(NMe2)3(dmp)", "Hf(NMe2)3(dmp)"], "about": "Single points, in Gaussian bases, on PBE0-D3(BJ) structures, with shared vibrational and spin–orbit terms. CCSD(T) is in a triple-zeta basis, with MP2's correction to quadruple zeta. A member may never have been made. The check that follows covers only the members that are marked as within it. On 30 measured transition metals' bond enthalpies (nearly all to F, Cl or methyl, and none of them to Zr or Hf), ωB97M-V is off by a mean of 18 kJ/mol (4.8%), and passes the marks that were set beforehand."}, {"for": ["Si(NMe2)3(dmp)"], "about": "Single points, in Gaussian bases, on PBE0-D3(BJ) structures, with shared vibrational and spin–orbit terms. CCSD(T) is in a triple-zeta basis, with MP2's correction to quadruple zeta. A member may never have been made. The check that follows covers only the members that are marked as within it. On 36 measured main-group bond enthalpies (nearly all to H, halogens or alkyls, and none of them to Ga or In), ωB97M-V is off by a mean of 10 kJ/mol (3.1%), and passes the marks that were set beforehand."}], "members": [{"member": "Ti(NMe2)3(dmp)", "note": "ωB97M-V's reaction energy is 30 kJ/mol below CCSD(T)'s 309 (both electronic), so the main value is unsure.", "ωB97M-V": 267.8, "PBE0-D3(BJ)": 261.6, "r²SCAN-D4": 265.6, "ωB97M(2)": 290.3, "CCSD(T)": 297.7}, {"member": "Zr(NMe2)3(dmp)", "ωB97M-V": 346.6, "PBE0-D3(BJ)": 324.4, "r²SCAN-D4": 308.1, "ωB97M(2)": 345.3, "CCSD(T)": 345.4}, {"member": "Hf(NMe2)3(dmp)", "ωB97M-V": 372.1, "PBE0-D3(BJ)": 345.7, "r²SCAN-D4": 330.4, "ωB97M(2)": 373.4, "CCSD(T)": 367.2}, {"member": "Si(NMe2)3(dmp)", "ωB97M-V": 385.1, "PBE0-D3(BJ)": 356.0, "r²SCAN-D4": 335.7, "ωB97M(2)": 381.7, "CCSD(T)": 375.8}], "agreement": {"margin": 4.0, "all methods": {"on_each_member's_sign": {"agree": 4, "disagree": 0}, "on_each_pair's_order": {"agree": 6, "disagree": 0}}, "PBE0-D3(BJ) against ωB97M-V": {"on_each_member's_sign": {"agree": 4, "disagree": 0}, "on_each_pair's_order": {"agree": 6, "disagree": 0}, "mean_difference": -21.0, "mean_absolute_difference_as_percent_of_the_mean_size": 6.1, "mean_absolute_difference_in_changes_between_members_as_percent_of_their_mean_size": 19.3}, "r²SCAN-D4 against ωB97M-V": {"on_each_member's_sign": {"agree": 4, "disagree": 0}, "on_each_pair's_order": {"agree": 6, "disagree": 0}, "mean_difference": -33.0, "mean_absolute_difference_as_percent_of_the_mean_size": 9.6, "mean_absolute_difference_in_changes_between_members_as_percent_of_their_mean_size": 38.4}, "ωB97M(2) against ωB97M-V": {"on_each_member's_sign": {"agree": 4, "disagree": 0}, "on_each_pair's_order": {"agree": 6, "disagree": 0}, "mean_difference": 4.77, "mean_absolute_difference_as_percent_of_the_mean_size": 2.1, "mean_absolute_difference_in_changes_between_members_as_percent_of_their_mean_size": 21.3}, "CCSD(T) against ωB97M-V": {"on_each_member's_sign": {"agree": 4, "disagree": 0}, "on_each_pair's_order": {"agree": 6, "disagree": 0}, "mean_difference": 3.62, "mean_absolute_difference_as_percent_of_the_mean_size": 3.3, "mean_absolute_difference_in_changes_between_members_as_percent_of_their_mean_size": 32.1}}}]}